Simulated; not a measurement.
{"formula": "Nb10Ge6B", "space_group": "P-31m", "property": "optical response and colour of a metal", "method": {"name": "r²SCAN", "program": "dft", "known_error": "In our tests on 21 metals, its reflectance near 633 nm missed the measured one by 4 percentage points in the median, but by 19 to 28 in copper, TiN and AuAl₂, and in an earlier test by 38 in VN."}, "notes": ["The spectrum is that of independent particles, without local fields or spin–orbit coupling. The free electrons' damping isn't calculated, but taken as 0.1 eV. The transitions between bands are smeared by 0.1 eV, and their lifetimes, which would smooth peaks and dips, are left out.", "A reflectance is a flat surface's at normal incidence, and the colour is that of its mirror reflection in daylight. They and ε are means over polarisations. The film is free-standing and has that mean ε, and the sunlight is AM1.5G. The sphere is far smaller than the wavelength, and a value for a range is a mean over photon energy.", "The lowest plasmon is taken as the first energy at which ε₁ rises through zero with an ε₂ under 2, or under 5 if that zero is sharp. The strongest peak of energy loss can lie far higher. Over 8 eV ε₁ often grazes zero, so the plasmon can be many eV wide, and another zero could have counted. Its energy hasn't been tested against measurement."], "values": {"unscreened_plasma_energy_of_free_electrons_eV": 3.13, "least_unscreened_plasma_energy_over_polarisations_eV": 3.05, "polarisation_of_plasmon_and_onset": "none, as they are those of the mean ε", "lowest_plasmon_eV": 20.16, "interband_onset_eV": null, "reflectance_percent": {"450 nm": 48, "550 nm": 50, "633 nm": 57, "650 nm": 58}, "permittivity_at_633_nm": {"ε1": -1.2, "ε2": 24}, "interband_ε2": {"0.5 eV": 75, "0.75 eV": 55, "1 eV": 38, "1.25 eV": 32, "1.5 eV": 28, "2 eV": 22, "3 eV": 16, "5 eV": 14}, "plasmonic_quality_−ε1/ε2_at_633_nm": 0.05, "colour_CIELAB": {"L*": 77, "a*": 4, "b*": 4, "C*": 5}, "sunlight_absorbed_by_an_opaque_piece_percent": 43, "daylight_through_a_10_nm_film_percent": 24, "width_of_hyperbolic_range_eV": 0.0, "absorption_of_a_small_sphere_in_water_um2_per_um3": {"400 to 700 nm": 13, "700 to 1350 nm": 4.4}, "mean_interband_ε2_from_800_to_2500_nm": 43}, "structure": {"cell": {"a": 7.696, "c": 5.324}, "sites": [["Nb", "2c", "1/3", "2/3", 0], ["Nb", "2d", "1/3", "2/3", 0.5], ["Nb", "6k", 0.2429, 0, 0.2488], ["Ge", "6k", 0.3959, 0, 0.7461], ["B", "1a", 0, 0, 0]], "relaxed_in": "r²SCAN", "starting_structure": "a guess, made by putting other elements into another crystal's structure, and relaxing or resizing it with learned potentials"}, "ground_state": {"method": "r²SCAN", "program": "dft", "energy_above_hull_meV_per_atom": 0, "magnetic_order": "none"}, "notes_on_the_results": {"notes": ["The free electrons' plasma energy is 3.13 eV (3.2 across c and 3.0 along c). The mean ε₁ first rises through zero at 0.95 eV, but with an ε₂ of 40 that is too damped to count as a plasmon. The lowest zero that is sharp, or has little loss, is the plasmon at 20.16 eV.", "The mean ε₂ of the transitions between bands is already over 1 at 0.3 eV, the lowest energy that is looked at, so no onset is given. A clear window, in which it stays under 1 just above the plasmon, is looked for only where the plasmon lies under 5 eV.", "At 633 nm, depending on the polarisation, it reflects 57% across c and 59% along c, a contrast of 3 points by the unrounded values.", "The absorption of a small sphere of it in water has no strong, clear peak between 0.5 and 5 eV, but rises to 36 μm² per μm³ by 5 eV. The sphere's plasmon needs ε₁ near −3.5 and a small ε₂.", "From 4.84 eV to 5.39 eV, ε₁ is negative for one polarisation and positive for another, and that is the widest of several such stretches. But to count as hyperbolic it has to be larger in size than ε₂ in both, and no such range is 0.05 eV wide. Within that stretch it comes nearest at 4.96 eV, where ε is 1.3 + 14i across c and −1.4 + 14i along c."]}, "run_times": {"this_property": ["r²SCAN single point with independent-particle optics (17 atoms, 288 k-points, 243 bands, k·p interpolation between the k-points): 4.3 min on 4 vCPUs (AMD EPYC)."]}}